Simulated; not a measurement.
{"formula": "AgBiO3", "space_group": "R-3", "property": "Seebeck coefficient against doping and temperature", "of": {"carriers": "electrons"}, "method": {"name": "Boltzmann equation at a constant relaxation time, on r²SCAN's bands with spin–orbit coupling", "program": "The DFT code and BoltzTraP2 26.3.1", "known_error": "In our tests on six undoped semimetals at 300 K, it had the wrong sign in four, and missed the measured coefficients by 9 to 177 μV/K. In later tests with the DFT code on ScAs and WSi₂, whose bands overlap by over 1 eV, it had the right signs, and missed their small coefficients by up to 7 μV/K. In our tests on 18 doped crystals with gaps under 1 eV in r²SCAN, it missed 76 measured coefficients by 24 μV/K in the median, and nine in ten by under 100."}, "notes": ["BoltzTraP2 interpolated the bands from 312 k-points that symmetry leaves distinct, and misses further points near the edges by about 2 meV.", "Each mass is that of one parabolic band with as many electrons and the same conductivity or Seebeck coefficient. Those are of the electrons alone, and count the undoped crystal's own among them.", "The values without an axis are for grains of all orientations side by side.", "While one sign of carrier conducts, the coefficient depends on how the relaxation time changes with energy, and not on its length. The second set of values has scattering in proportion to the density of states, which in doped crystals missed measurements by more, nearly always falling short, and sometimes had the wrong sign. Among undoped semimetals it had the measured sign in CoSi, NbP, NbAs, TaAs and ScAs, but on r²SCAN's bands not in Fe₂VAl.", "Doping only moves the Fermi level in the static crystal's bands, which is crude at 10²¹ per cm³. Phonon drag and polarons are left out, and whether the crystal can be so doped or so heated isn't calculated.", "The remaining notes are on the crystal's structure and ground state.", "r²SCAN puts Cu's and Ag's filled d levels too high, so such a compound's gap is typically 0.8 to 1.5 eV too narrow, and can close."], "caution": "Some of these results are doubtful; see the notes after them.", "values": {"net_doping_per_cm3": [1e+18, 1e+19, 1e+20, 1e+21], "seebeck_coefficient_microvolt_per_K": {"300 K": [-20, -21, -30, -13], "600 K": [-43, -44, -46, -26], "900 K": [-52, -52, -53, -38]}, "seebeck_coefficient_with_scattering_by_density_of_states_microvolt_per_K": {"300 K": [-78, -77, -69, -3], "600 K": [-67, -66, -61, -6], "900 K": [-57, -57, -53, -11]}, "seebeck_coefficient_by_axis_microvolt_per_K": {"a": {"300 K": [-35, -35, -40, -13], "600 K": [-52, -53, -53, -27], "900 K": [-59, -59, -59, -40]}, "c": {"300 K": [12, 10, -8, -12], "600 K": [-23, -24, -29, -24], "900 K": [-35, -36, -38, -35]}}, "conductivity_over_relaxation_time_1e18_per_ohm_m_s": {"300 K": [12, 12, 13, 50], "600 K": [20, 20, 21, 49], "900 K": [28, 28, 29, 49]}, "conductivity_over_relaxation_time_by_axis_1e18_per_ohm_m_s": {"a": {"300 K": [13, 13, 14, 53], "600 K": [21, 21, 22, 52], "900 K": [29, 29, 30, 53]}, "c": {"300 K": [12, 12, 12, 44], "600 K": [19, 19, 20, 43], "900 K": [26, 26, 26, 43]}}, "undoped_seebeck_coefficient_microvolt_per_K": {"300 K": -20, "600 K": -43, "900 K": -52}, "undoped_seebeck_coefficient_with_scattering_by_density_of_states_microvolt_per_K": {"300 K": -78, "600 K": -67, "900 K": -57}, "undoped_seebeck_coefficient_by_axis_microvolt_per_K": {"a": {"300 K": -35, "600 K": -52, "900 K": -59}, "c": {"300 K": 12, "600 K": -23, "900 K": -35}}, "undoped_conductivity_over_relaxation_time_1e18_per_ohm_m_s": {"300 K": 12, "600 K": 20, "900 K": 28}, "undoped_conductivity_over_relaxation_time_by_axis_1e18_per_ohm_m_s": {"a": {"300 K": 13, "600 K": 21, "900 K": 29}, "c": {"300 K": 12, "600 K": 19, "900 K": 26}}, "undoped_carriers_of_each_sign_per_cm3": {"300 K": 2.3e+20, "600 K": 3.6e+20, "900 K": 5e+20}, "fermi_level_above_the_conduction_band_bottom_eV": {"300 K": [0.11, 0.11, 0.13, 0.53], "600 K": [0.19, 0.19, 0.21, 0.52], "900 K": [0.27, 0.27, 0.28, 0.52]}, "conductivity_mass_in_electron_masses": {"300 K": [0.59, 0.59, 0.58, 0.56], "600 K": [0.53, 0.53, 0.53, 0.57], "900 K": [0.53, 0.53, 0.53, 0.58]}, "seebeck_mass_in_electron_masses": {"300 K": [0.88, 0.88, 0.84, 0.43], "600 K": [0.64, 0.64, 0.62, 0.43], "900 K": [0.54, 0.54, 0.53, 0.44]}, "highest_power_factor_over_relaxation_time_1e10_W_per_m_K2_s": {"300 K": 2.5, "600 K": 5.6, "900 K": 8.9}, "doping_at_that_power_factor_per_cm3": {"300 K": 3e+20, "600 K": 4e+20, "900 K": 5e+20}, "seebeck_coefficient_at_that_power_factor_microvolt_per_K": {"300 K": -38, "600 K": -46, "900 K": -51}, "overlap_of_these_bands_eV": 0.05}, "structure": {"cell": {"a": 5.682, "c": 15.803}, "sites": [["Ag", "6c", 0, 0, 0.1319], ["Bi", "6c", 0, 0, 0.3425], ["O", "18f", 0.015, 0.3862, 0.925]], "relaxed_in": "r²SCAN", "starting_structure": "a measured one from the Crystallography Open Database"}, "ground_state": {"method": "r²SCAN", "program": "dft", "energy_above_hull_meV_per_atom": 61, "magnetic_order": "none"}, "notes_on_the_results": {"notes": ["The undoped crystal's own electrons and holes change the coefficient by 10 μV/K or more up to 10²⁰ per cm³ at 300 K, up to 10²⁰ at 600 K and up to 10²⁰ at 900 K, and the second set's often at heavier doping and lower temperature too. Those values hang on the overlap, and on giving electrons and holes the same relaxation time. r²SCAN can close a real gap. HSE06 gives these bands no gap.", "The bands have an overlap of 0.05 eV, against an overlap of 0.07 eV without spin–orbit coupling. A narrow gap or an overlap can change much with the method, and these results with it.", "Within 0.3 eV of their bottom, the conduction bands have minima at Γ (one valley).", "If the real crystal has a gap, even HSE06 may leave it too narrow or closed, since the structure was relaxed without one, which can move the bonds that set it.", "The undoped values hang on the overlap, and the coefficient above all on the assumption that electrons and holes have the same relaxation time.", "The highest power factor is sought among the dopings of 10¹⁷ to 10²¹ per cm³ that give the coefficient the carriers' own sign, and leave the Fermi level within 0.5 eV of the overlap. At 300, 600 and 900 K its coefficient is under 100 μV/K in size, so the carriers' own conduction of heat would leave a poor thermoelectric."]}, "run_times": {"this_property": ["r²SCAN+SOC single point with band energies, 3 runs (10 atoms, 432 k-points): from 14 s (bands at 56 k-points) to 43 s (bands at 206 k-points) on 16 vCPUs (AMD EPYC), summing to 79 s.", "BoltzTraP2, band interpolation and Boltzmann transport (10 atoms, 8 bands, 312 irreducible k-points): 6 s on 4 vCPUs (Intel Xeon).", "BoltzTraP2, band interpolation and search for valleys (10 atoms, 8 bands, 312 irreducible k-points): 4 s on 4 vCPUs (Intel Xeon).", "Together these used 22 vCPU-minutes."]}}